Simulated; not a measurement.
{"formula": "In2Sn", "space_group": "Fm-3m", "property": "Bader charges", "method": {"name": "r²SCAN, with Bader's analysis of the density", "program": "our DFT code", "known_error": "In our tests on over 100 crystals, our DFT code's and VASP's mean charges of an element differed by 0.01 e in the median, and by about 0.3 e at most, in perchlorates, where our DFT code's match a calculation with all the electrons."}, "notes": ["A Bader charge is not an oxidation state: in a salt it's usually smaller, and in an alloy it also counts how the atoms share the space.", "Our own script averages the atoms' charges, and gives any maximum of the density on a bond between two like atoms of a non-metal or metalloid to those atoms.", "Electrons between the atoms, as in an electride, count as an atom's unless the density has a maximum there.", "The values leave out spin–orbit coupling.", "The remaining notes are on the crystal's structure and ground state.", "r²SCAN puts grey tin, the reference for Sn, about 0.1 eV per atom too far below white tin, the metal (against the real difference in Mehl et al., arXiv:2010.07168). So a metal's formation energy can be about 0.1 eV too high for each Sn atom, as our fit to measured intermetallics also finds, with a wide scatter. That changes its energy above the hull only where elemental Sn is a competing phase."], "structure": {"cell": {"a": 7.176}, "sites": [["In", "8c", 0.25, 0.25, 0.25], ["Sn", "4a", 0, 0, 0]], "relaxed_in": "r²SCAN", "starting_structure": "a calculated one from the Open Quantum Materials Database"}, "values": {"mean_charges_e": {"In": 0.18, "Sn": -0.37}, "mean_basin_volumes_Å3": {"In": 30.4, "Sn": 31.7}}, "ground_state": {"method": "r²SCAN", "program": "our DFT code", "energy_above_hull_meV_per_atom": 68, "magnetic_order": "none"}, "run_times": {"this_property": ["Our DFT code, r²SCAN single point with Bader charges (3 atoms, 13×13×13 k-mesh): 8 s on 4 vCPUs (Intel Xeon)."]}}